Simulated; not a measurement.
{"formula": "PbC4NH5S2", "space_group": "P-1", "property": "dielectric response", "method": {"name": "r²SCAN perturbation theory, at 0 K", "program": "dft", "known_error": "In our tests of r²SCAN on salts of Pb or Bi, without spin–orbit coupling, the static permittivity was typically 17% from the measured one and up to 68% (12 crystals), and no electronic permittivity under 10 was compared with a measurement, but no tested crystal was molecular or hydrogen-bonded."}, "notes": ["Harmonic stretches of bonds to H lie several per cent above the real ones.", "Any group that turns in the real crystal, and would add to the static permittivity, is held here in one orientation.", "The indices and the reflectance, at normal incidence, hold well below the gap and above the vibrations, and the polarisability is by Clausius and Mossotti's relation. A single permittivity is a mean over directions, and the single index and the reflectance follow from the mean electronic permittivity. The principal indices are listed lowest first, and the birefringence is their spread.", "Tensors have x along a and y in the plane of a and b, and a Born tensor is that of the atom at its site's listed position, with a row for each direction of the field. An element's sites are numbered in the structure's order.", "The listed frequencies are harmonic, at Γ and transverse, with each degenerate set given once. Stability away from Γ wasn't calculated.", "The remaining notes are on the crystal's structure and ground state.", "The gap in r²SCAN is typically 20 to 30% too narrow, by our tests.", "With spin–orbit coupling a gap in r²SCAN is usually too narrow, so it needn't be nearer the real one than the gap without."], "caution": "The crystal's structure or ground state is in some doubt; see the notes after the results.", "structure": {"cell": {"a": 7.124, "b": 7.154, "c": 8.421, "alpha": 85.14, "beta": 65.92, "gamma": 61.74}, "sites": [["N", "2i", 0.1022, -0.1463, 0.2782], ["H", "2i", -0.0009, -0.0292, 0.2272], ["H", "2i", 0.0979, 0.7627, 0.5215], ["H", "2i", 0.1808, 0.0696, 0.4775], ["H", "2i", 0.2617, 0.8484, 0.2251], ["H", "2i", 0.4815, 0.1805, 0.4403], ["Pb", "2i", 0.1791, 0.4907, 0.1357], ["C", "2i", 0.0004, 0.0974, 0.5303], ["C", "2i", 0.4073, 0.4009, 0.6423], ["C", "2i", 0.4182, 0.5849, 0.6752], ["C", "2i", 0.4871, 0.3228, 0.4675], ["S", "2i", 0.3089, 0.2586, 0.8086], ["S", "2i", 0.313, 0.7141, 0.8857]], "relaxed_in": "r²SCAN", "starting_structure": "a measured one from the Crystallography Open Database"}, "values": {"static_permittivity": 9.08, "electronic_permittivity": 4.53, "ionic_permittivity": 4.55, "refractive_index": 2.13, "principal_refractive_indices": [1.855, 2.171, 2.332], "birefringence": 0.477, "reflectance_below_the_gap": 0.13, "electronic_polarisability_Å3_per_formula_unit": 22.1, "static_permittivity_tensor": [[14.7, -0.5, 0.53], [-0.5, 4.64, 0.52], [0.53, 0.52, 7.85]], "electronic_permittivity_tensor": [[4.72, 0.16, -0.12], [0.16, 3.46, -0.07], [-0.12, -0.07, 5.41]], "born_charges_e": [{"site": "N", "mean": -1.03, "tensor": [[-0.79, -0.36, -0.32], [-0.19, -1.0, -0.46], [-0.36, -0.67, -1.32]]}, {"site": "H1", "mean": 0.3, "tensor": [[0.27, -0.05, 0.09], [-0.12, 0.42, -0.06], [0.05, 0.08, 0.2]]}, {"site": "H2", "mean": -0.03, "tensor": [[0.09, 0.02, -0.05], [0.03, -0.11, 0.02], [-0.1, 0.11, -0.06]]}, {"site": "H3", "mean": 0.0, "tensor": [[-0.12, 0.02, 0.04], [0.02, 0.14, -0.02], [0.1, -0.04, -0.01]]}, {"site": "H4", "mean": 0.31, "tensor": [[0.44, -0.16, -0.05], [-0.16, 0.28, 0.06], [0.07, 0.06, 0.19]]}, {"site": "H5", "mean": 0.11, "tensor": [[0.09, -0.07, 0], [-0.06, 0.1, 0.03], [-0.01, 0.01, 0.14]]}, {"site": "Pb", "mean": 2.8, "tensor": [[3.79, -0.42, -0.08], [0.1, 1.69, 0.23], [0.01, 0.4, 2.93]]}, {"site": "C1", "mean": 0.39, "tensor": [[0.22, -0.05, 0.17], [-0.09, 0.16, 0.24], [-0.03, -0.12, 0.81]]}, {"site": "C2", "mean": 0.11, "tensor": [[-0.03, 0.43, -0.74], [0.12, 0.05, -0.48], [-0.58, -1.2, 0.32]]}, {"site": "C3", "mean": 0.16, "tensor": [[-0.13, -0.01, 0.75], [-0.05, -0.33, 0.29], [0.57, 1.02, 0.95]]}, {"site": "C4", "mean": -0.22, "tensor": [[-0.04, 0, 0.02], [0.12, 0.02, 0.01], [0.02, 0.08, -0.63]]}, {"site": "S1", "mean": -1.48, "tensor": [[-2.01, 0.46, 0.16], [0.08, -0.69, -0.07], [0.37, 0.07, -1.74]]}, {"site": "S2", "mean": -1.43, "tensor": [[-1.78, 0.19, 0], [0.21, -0.73, 0.21], [-0.11, 0.21, -1.77]]}], "infrared_active_frequencies_cm-1": [71, 89, 112, 122, 136, 160, 171, 190, 225, 256, 304, 361, 455, 518, 523, 617, 626, 776, 913, 1002, 1066, 1076, 1107, 1120, 1278, 1291, 1334, 1399, 1440, 1489, 1634, 3037, 3089, 3155, 3391, 3470], "permittivity_that_each_adds": [2.43, 0.28, 0.2, 0.56, 0.49, 0.17, 0.05, 0.11, 0.04, 0.03, 0.03, 0.01, 0.0, 0.0, 0.03, 0.0, 0.02, 0.0, 0.0, 0.04, 0.0, 0.0, 0.0, 0.01, 0.0, 0.0, 0.0, 0.0, 0.01, 0.0, 0.0, 0.0, 0.0, 0.0, 0.0, 0.0], "other_optical_frequencies_cm-1": [39, 60, 73, 95, 138, 158, 164, 183, 221, 251, 276, 329, 374, 378, 503, 522, 528, 688, 717, 855, 901, 957, 983, 1054, 1118, 1130, 1267, 1305, 1375, 1394, 1475, 1484, 1536, 1633, 3023, 3066, 3156, 3392, 3471], "highest_polar_longitudinal_frequency_cm-1": 3474}, "ground_state": {"method": "r²SCAN", "program": "dft", "energy_above_hull_meV_per_atom": 148, "magnetic_order": "none"}, "notes_on_the_results": {"notes": ["Light that passes straight through the layers has indices of 2.102 and 2.329, which differ by 0.226.", "For a field straight across the layers the static permittivity is 7.71. Of the 4.55 that the ions add to the mean permittivity, 2.43 comes from the vibration at 71 cm⁻¹ (kinetic energy 35% Pb, 30% S and 28% C), 0.56 from that at 122 cm⁻¹ (49% S, 22% C and 18% N) and 0.49 from that at 136 cm⁻¹ (32% C, 24% S, 21% Pb and 17% N). The polar vibrations' mean frequency, weighted by what each adds and taken over inverse squares, is 86 cm⁻¹.", "The lowest optical vibration's kinetic energy is 89% Pb, and the highest one's 91% H.", "The structure's symmetry forbids piezoelectricity.", "The remaining notes are on the crystal's structure and ground state.", "The crystal's relaxation moved far from the starting structure.", "Its cell's c ends 7% longer than in the measured structure from which it began, which is beyond the usual error."]}, "run_times": {"this_property": ["r²SCAN DFPT Γ-point phonons, permittivity and Born charges with their ground state (26 atoms, 48 k-points, further k-points of its own for the field's response): 1.9 min on 16 vCPUs (Intel Xeon).", "r²SCAN DFPT Γ-point phonons with their ground state (26 atoms, 180 k-points): 3.5 min on 16 vCPUs (Intel Xeon).", "Together these used 86 vCPU-minutes."]}}